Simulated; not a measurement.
{"formula": "C15H10AgN5O4", "space_group": "P2_1", "property": "spin–orbit splittings at the band edges", "method": {"name": "r²SCAN with spin–orbit coupling", "program": "dft", "known_error": "In our tests on 11 semiconductors with no atom heavier than tellurium, r²SCAN's split-off energies were typically 5% under the measured ones (in Carrier and Wei, arXiv:cond-mat/0403409), while its gaps are usually too narrow, and its spin splittings have had only one test against measurement (Sakano et al., arXiv:1205.3005)."}, "notes": ["The bands, and so the gap, were made self-consistent with spin–orbit coupling, with no atom moved.", "Coordinates of k are in the reciprocal axes of the conventional cell.", "The remaining notes are on the crystal's structure and ground state.", "r²SCAN+rVV10 puts Cu's and Ag's filled d levels too high, so such a compound's gap is typically 0.6 to 1.1 eV too narrow, and can close."], "values": {"r²SCAN_gap_without_the_coupling_eV": 2.61, "r²SCAN_gap_with_the_coupling_eV": 2.61, "valence_top_at": "zone-boundary point k = (0, 0.5, 0)", "conduction_bottom_at": "near k = (0.5, 0.42, 0)", "valence_spin_splitting_meV": 0, "conduction_spin_splitting_meV": 2}, "structure": {"cell": {"a": 3.624, "b": 11.996, "c": 16.718, "beta": 90.44}, "sites": [["Ag", "2a", 0.0961, 0.0052, 0.2356], ["C", "2a", 0.0532, 0.8131, 0.4241], ["C", "2a", 0.1113, 0.8579, 0.4994], ["C", "2a", 0.1315, 0.5025, 0.082], ["C", "2a", 0.1542, 0.7027, 0.4068], ["C", "2a", 0.1791, 0.5632, 0.2975], ["C", "2a", 0.1844, 0.4764, 0.1633], ["C", "2a", 0.2239, 0.4276, 0.0225], ["C", "2a", 0.2695, 0.7952, 0.5603], ["C", "2a", 0.3214, 0.6387, 0.4667], ["C", "2a", 0.3347, 0.3733, 0.1839], ["C", "2a", 0.3767, 0.3249, 0.0416], ["C", "2a", 0.3734, 0.6857, 0.5426], ["C", "2a", 0.4098, 0.696, 0.856], ["C", "2a", 0.4311, 0.2995, 0.1224], ["C", "2a", 0.4634, 0.1199, 0.3964], ["O", "2a", 0.3086, 0.8736, 0.1408], ["O", "2a", 0.345, 0.3336, 0.7562], ["O", "2a", 0.3431, 0.4898, 0.3343], ["O", "2a", 0.3743, 0.2209, 0.8582], ["N", "2a", 0.0778, 0.6641, 0.3303], ["N", "2a", 0.0785, 0.5567, 0.2183], ["N", "2a", 0.2843, 0.6109, 0.8374], ["N", "2a", 0.3332, 0.0667, 0.3459], ["N", "2a", 0.4701, 0.3089, 0.8251], ["H", "2a", 0.016, 0.5831, 0.0665], ["H", "2a", 0.0291, 0.943, 0.5115], ["H", "2a", 0.0576, 0.2199, 0.7056], ["H", "2a", 0.0577, 0.1232, 0.806], ["H", "2a", 0.0758, 0.3632, 0.6223], ["H", "2a", 0.1793, 0.4496, 0.9604], ["H", "2a", 0.3161, 0.8307, 0.619], ["H", "2a", 0.3787, 0.3516, 0.2458], ["H", "2a", 0.4114, 0.5549, 0.454], ["H", "2a", 0.4558, 0.2669, -0.0048]], "relaxed_in": "r²SCAN+rVV10", "starting_structure": "a measured one from the Crystallography Open Database"}, "ground_state": {"method": "r²SCAN+rVV10", "program": "dft", "energy_above_hull_meV_per_atom": 354, "magnetic_order": "none"}, "notes_on_the_results": {"notes": ["Without the coupling, neither edge is a threefold level that lies clear of the other bands, so no split-off energy is given.", "Spins at the valence edge: the band's two branches lie within 1 meV of each other. At the zone-boundary point k = (0, 0.5, 0) the level is fourfold, or nearly, so no one linear coefficient describes it.", "Spins at the conduction edge: the band's two branches lie 1.8 meV apart. The edge lies 0.044 Å⁻¹ from the zone-boundary point k = (0.5, 0.5, 0), where time reversal makes them meet, and under 1 meV lower than the band there. At that point the level is fourfold, or nearly, so no one linear coefficient describes it. In the directions that were tried, a step of 0.004 Å⁻¹ parts the two levels nearest the gap as an α of up to 0.08 eV Å would, which doesn't count."]}, "run_times": {"this_property": ["r²SCAN single point, 2 runs (70 atoms): 15 s (16 k-points) and 43 s (60 k-points) on 16 vCPUs (AMD EPYC).", "r²SCAN single point with band energies, 2 runs (70 atoms, 16 k-points): 32 s (bands at 41 k-points) and 34 s (bands at 25 k-points) on 16 vCPUs (AMD EPYC).", "r²SCAN+SOC single point with band energies (70 atoms, 16 k-points, with a search for the band edges over many further k-points): 4.6 min on 16 vCPUs (AMD EPYC).", "Together these used 1.8 vCPU-hours."]}}